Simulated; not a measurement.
{"formula": "Ca3CuRhO6", "space_group": "C2/c", "property": "core-level binding energy in X-ray photoemission", "of": {"line": "Ca 2p3/2"}, "method": {"name": "HSE06 without the valence electrons' spin–orbit coupling, with a core electron taken out of one atom in a supercell of 44 atoms, and the valence electrons relaxed (ΔSCF)", "program": "dft", "known_error": "In our tests without moments, this calculation in HSE06 missed 25 measured lines of B to Ti by 0.45 eV on average, mostly on the low side."}, "notes": ["The spins were started in the crystal's ferrimagnetic order.", "Counted from the valence band's top, an energy tells as much of that top as of the atom's charge, and a spectrum that is counted from the Fermi level would lie higher.", "The sites of Ca are numbered as the structure lists them, and a value without a site is the mean over its atoms.", "The energies are the calculation's own, with no measured line to set their scale. In the supercell, the DFT code's search for a lower state of the electrons was off. Satellites, vibrations and surfaces are left out.", "The remaining notes are on the crystal's structure and ground state.", "r²SCAN binds monovalent Cu in oxides too weakly against divalent Cu and the metal, by about 0.1 eV for each Cu atom in our test against measurement. So it makes Cu₂O unstable against CuO and Cu, though the real one is stable.", "r²SCAN can choose the wrong magnetic order, or give one to a crystal that really has none."], "caution": "The crystal's structure or ground state is in some doubt; see the notes after the results.", "structure": {"cell": {"a": 8.927, "b": 9.236, "c": 6.451, "beta": 90.76}, "sites": [["Ca", "4e", 0, 0.1015, 0.25], ["Ca", "8f", 0.1891, 0.4242, 0.3769], ["Cu", "4e", 0, 0.688, 0.25], ["Rh", "4c", 0.25, 0.25, 0], ["O", "8f", 0.0538, 0.3461, 0.0433], ["O", "8f", 0.142, 0.0686, 0.9337], ["O", "8f", 0.2153, 0.3171, 0.7051]], "relaxed_in": "r²SCAN", "starting_structure": "a measured one from the Crystallography Open Database"}, "values": {"binding_energy_from_the_valence_band_top_eV": 343.46, "binding_energy_from_the_valence_band_top_by_site_eV": {"Ca1": 343.55, "Ca2": 343.42}, "counted_from": "the valence band's top"}, "ground_state": {"method": "r²SCAN", "program": "dft", "energy_above_hull_meV_per_atom": 20, "magnetic_order": "ferrimagnetic"}, "notes_on_the_results": {"notes": ["The same calculation in plain r²SCAN gives a mean of 346.84 eV. Part of that difference is the core's own, and alike in all of the element's crystals.", "The hole leaves the supercell charged. The DFT code adds 0.35 eV for its periodic images, with the electrons' permittivity of 5.7 to 8.9 that it gives in PBEsol+U.", "The remaining notes are on the crystal's structure and ground state.", "Without a U, the gap in r²SCAN of a compound with moments on an open d shell can be several times too narrow.", "The ground state leaves out spin–orbit coupling, which is strong on Rh, and can change or remove the moments, and with them the order and any gap."]}, "run_times": {"this_property": ["HSE06 single point (22 atoms, 32 k-points, spin-polarised): 76 s on 16 vCPUs (AMD EPYC).", "PBEsol+U DFPT permittivity and Born charges with their ground state (22 atoms, 128 k-points, further k-points of its own for the field's response, spin-polarised): 2.8 min on 16 vCPUs (AMD EPYC).", "pydefect, image-charge correction: 2 s on 4 vCPUs (AMD EPYC).", "HSE06 ΔSCF core-level binding energy from a ground state and a core-hole run (44 atoms, 16 k-points, spin-polarised): 66 min on 16 vCPUs (AMD EPYC).", "HSE06 ΔSCF core-level binding energy from a ground state and a core-hole run (44 atoms, 16 k-points, spin-polarised): 45 min on 32 vCPUs (AMD EPYC).", "r²SCAN single point (22 atoms, 32 k-points, spin-polarised): 26 s on 4 vCPUs (AMD EPYC).", "r²SCAN ΔSCF core-level binding energy from a ground state and a core-hole run, 2 runs (44 atoms, 16 k-points, spin-polarised): 1.8 to 2.8 min each on 16 vCPUs (AMD EPYC).", "Together these used 44 vCPU-hours."]}}